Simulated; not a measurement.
{"formula": "GdAs", "space_group": "Fm-3m", "property": "the f ion's valence, multiplet and levels, and the gap that they leave", "method": {"name": "the Hubbard-I limit, starting from the crystal as relaxed in r²SCAN+rVV10", "program": "Elk 10.2.4; Quantum ESPRESSO 7.5 for the free ion's tabulated level and orbital", "run_in": "PBEsol", "as_run": ["Hubbard-I limit, from all-electron PBEsol without spin in Elk, with Gd's 4f electrons held in its core. The model omits their mixing with the bands, and their crystal field. The count is changed on every Gd at once, so a dilute one's levels may differ."], "by_quantity": ["band gap: PBEsol with Hubbard-I f levels", "effective moment of the f ion: the free ion's multiplets, at 300 K", "position of the lowest empty 4f level, valence of the f ion: Hubbard-I limit"], "in_general": "All-electron PBEsol holds the f electrons in the core. Half an electron more or fewer gives the energy to gain or lose one. The free ion's multiplets are added, scaled to the lanthanides' measured spectra and ionisation energies (NIST). Mixing, crystal field and relaxation are left out. The loss energy is within 0.4 eV of EuO's and Ce₂O₃'s measured gaps, the gain energy 1 eV under Eu₂O₃'s (arXiv:1203.6771, cond-mat/0503667). Elk gives the crystal's levels, Quantum ESPRESSO the free ion's level and orbital, and TRIQS its multiplets. Our own scripts integrate the orbital's repulsion, add these up and choose the valence.", "caveats": ["The f level, and any gap that it sets, moves by about 0.3 eV with the size of the sphere in which the f electrons are held."]}, "notes": ["Hubbard-I limit, from all-electron PBEsol without spin in Elk, with Gd's 4f electrons held in its core. The model omits their mixing with the bands, and their crystal field. The count is changed on every Gd at once, so a dilute one's levels may differ.", "The free ion's ground multiplet is ⁸S7/2, with g = 1.99 and a saturated moment of 7.0 μB, and the next lies 3.7 eV higher. Its effective moment at 300 K is 7.9 μB."], "values": {"f_ion's_valence_in_the_Hubbard-I_limit": 3, "energy_to_lift_an_f_electron_into_the_empty_bands_in_the_Hubbard-I_limit_in_eV": 8.3, "energy_to_bring_an_electron_from_the_filled_bands_into_the_f_shell_in_the_Hubbard-I_limit_in_eV": 5.7, "gap_in_the_Hubbard-I_limit_where_it_is_zero_or_a_4f_level_sets_it_in_eV": 0, "PBEsol_gap_of_the_bands_other_than_f_at_the_valence_in_the_Hubbard-I_limit_in_eV": 0, "free_f_ion's_effective_moment_at_300_K_in_μB": 7.9}, "structure": {"cell": {"a": 5.862}, "sites": [["Gd", "4a", 0, 0, 0], ["As", "4b", 0.5, 0.5, 0.5]], "relaxed_in": "r²SCAN+rVV10", "starting_structure": "a measured one from the Crystallography Open Database"}, "notes_on_the_results": {"notes": ["Gd is trivalent here, with seven 4f electrons. For each Gd, it would cost 8.3 eV to lift one into the empty bands and 5.7 eV to bring one in from the filled bands.", "With trivalent Gd, the other bands are metallic in PBEsol, and the 4f levels lie those distances below and above the Fermi level.", "Before rounding, the two costs add up to 14.0 eV. Of that, +5.1 eV comes from Hund's rules and spin–orbit coupling. The other 8.9 eV is mostly the screened repulsion U between evenly spread 4f electrons, and partly the Fermi level's shift as the other bands fill or empty.", "Leaving the ion in an excited multiplet gives further strong peaks, which cost up to 0.6 eV more in photoemission (for the strongest peak)."]}, "run_times": {"this_calculation": ["Elk, PBEsol all-electron ground state with f electrons in the core, 3 runs (2 atoms): 16 to 17 s each on 4 vCPUs (AMD EPYC), summing to 49 s."]}}